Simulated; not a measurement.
{"formula": "C34H22F4", "space_group": "P-1", "property": "band gap", "method": {"name": "HSE06, without phonons or spin–orbit coupling, but for the values that name the coupling", "program": "dft", "known_error": ""}, "notes": ["Coordinates of k are in the reciprocal axes of the conventional cell."], "structure": {"cell": {"a": 7.927, "b": 8.148, "c": 10.697, "alpha": 67.91, "beta": 90.13, "gamma": 68.83}, "sites": [["C", "2i", 0.0025, 0.3072, 0.4709], ["C", "2i", 0.0531, 0.9314, 0.3363], ["C", "2i", 0.1178, 0.7489, 0.4437], ["C", "2i", 0.129, 0.9492, 0.6834], ["C", "2i", 0.1322, 0.2328, 0.998], ["C", "2i", 0.1837, 0.1814, 0.4974], ["C", "2i", 0.225, 0.2914, 0.0721], ["C", "2i", 0.2054, 0.189, 0.8908], ["C", "2i", 0.2536, 0.0007, 0.6036], ["C", "2i", 0.3083, 0.6561, 0.2261], ["C", "2i", 0.3128, 0.6195, 0.4698], ["C", "2i", 0.3685, 0.7059, 0.1053], ["C", "2i", 0.3888, 0.3078, 0.0379], ["C", "2i", 0.3674, 0.2082, 0.8553], ["C", "2i", 0.4063, 0.5871, 0.3636], ["C", "2i", 0.4077, 0.5326, 0.6023], ["C", "2i", 0.4602, 0.2715, 0.9269], ["H", "2i", 0.0048, 0.2191, 0.0247], ["H", "2i", 0.0436, 0.5529, 0.6138], ["H", "2i", 0.1438, 0.9809, 0.2705], ["H", "2i", 0.1369, 0.1371, 0.8357], ["H", "2i", 0.1697, 0.325, 0.1563], ["H", "2i", 0.1702, 0.6589, 0.223], ["H", "2i", 0.2787, 0.7314, 0.0172], ["H", "2i", 0.3362, 0.5648, 0.6816], ["H", "2i", 0.3958, 0.9044, 0.621], ["H", "2i", 0.4245, 0.1706, 0.7732], ["H", "2i", 0.4619, 0.3524, 0.0962], ["F", "2i", 0.1889, 0.7719, 0.7862], ["F", "2i", 0.299, 0.2365, 0.4147]], "relaxed_in": "r²SCAN+rVV10", "starting_structure": "a measured one from the Crystallography Open Database"}, "values": {"band_gap_eV": 2.74, "gap_type": "indirect", "valence_top_at": "zone-boundary point k = (0.5, 0.5, 0)", "conduction_bottom_at": "zone-boundary point k = (0, 0.5, 0)", "least_direct_gap_eV": 2.86, "least_direct_gap_at": "zone-boundary point k = (0, 0.5, 0)", "band_gap_with_spin_orbit_eV": 2.74}, "ground_state": {"method": "r²SCAN+rVV10", "program": "dft", "energy_above_hull_meV_per_atom": 216, "band_gap_eV": 2.14, "magnetic_order": "none"}, "notes_on_the_results": {"notes": ["Spin–orbit coupling doesn't change the gap in r²SCAN on this structure, and so is taken not to change HSE06's.", "The remaining notes are on the crystal's structure and ground state.", "Its volume ends 7% smaller and its cell's b ends 7% shorter than in the measured structure from which it began. The calculation leaves out thermal and zero-point expansion."]}, "run_times": {"this_property": ["HSE06 single point with band energies (60 atoms, 18 k-points, bands at 6 k-points): 70 s on 32 vCPUs (Intel Xeon).", "r²SCAN single point, 2 runs (60 atoms): 10 s (18 k-points) and 24 s (80 k-points) on 16 vCPUs (Intel Xeon).", "r²SCAN single point with band energies, 3 runs (60 atoms, 18 k-points): from 16 s (bands at 30 k-points) to 32 s (bands at 93 k-points) on 16 vCPUs (Intel Xeon), summing to 74 s.", "r²SCAN+SOC single point with band energies (60 atoms, 18 k-points, with a search for the band edges over many further k-points): 33 s on 16 vCPUs (Intel Xeon).", "Together these used 75 vCPU-minutes.", "Of these, the runs added for a study of the band edges with spin–orbit coupling (methods run: r²SCAN, r²SCAN+SOC) used 38 vCPU-minutes.", "A calculation may also rest on runs that weren't added for it."]}}